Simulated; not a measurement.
{"formula": "BaPdSi3", "space_group": "I4mm", "property": "relaxed structure and formation energy", "method": {"name": "r²SCAN", "program": "dft", "known_error": "On alloys and other crystals with few anions or none in our tests, it missed measured formation enthalpies by 0.05 eV per atom and volumes by 1.5% on average."}, "notes": ["A learned potential took the relaxation's first steps, and DFT finished it. No distortion of lower symmetry was looked for, except any that an order of spins or orbitals brings, so the crystal may be unstable against one.", "The hull is built from a list of measured and predicted phases of these elements, in the same method. Most of those were relaxed by a learned potential and then loosely by DFT, which in a few left the potential's cell as it was.", "In our tests the cohesive energies of 22 transition metals missed by 0.4 eV per atom on average, and a compound carries its elements' errors in proportion.", "The states at the Fermi level are averaged over about 0.1 eV.", "A label such as Si1 counts that element's sites, in the structure's order.", "Our list of phases has no other structure of this formula, so none was compared."], "values": {"formation_energy_eV_per_atom": -0.497, "energy_above_hull_meV_per_atom": 28, "cohesive_energy_eV_per_atom": 4.53, "band_gap_eV": 0.0, "states_at_fermi_level_per_eV_per_atom": 0.35, "unenhanced_sommerfeld_coefficient_mJ_per_K2_per_mol_of_atoms": 0.82, "density_g_per_cm3": 5.46, "volume_Å3_per_atom": 19.95, "magnetic_order": "none", "dimensions_of_bonding": 3, "is_polar": true, "nearest_neighbours_Å": {"Pd–Si": 2.47, "Si–Si": 2.58, "Ba–Si": 3.33}, "neighbours": {"Ba": "12 Si (4 at 3.33, 4 at 3.35 and 4 at 3.42 Å) and 4 Pd at 3.46 Å [1 more Si at 3.96 Å]", "Pd": "5 Si (4 at 2.47 and 1 at 2.68 Å) and 4 Ba at 3.46 Å", "Si1": "4 Si at 2.58 Å, 1 Pd at 2.68 Å and 4 Ba at 3.33 Å [1 more Ba at 3.96 Å]", "Si2": "2 Pd at 2.47 Å, 2 Si at 2.58 Å and 4 Ba (2 at 3.35 and 2 at 3.42 Å) [4 more Si at 3.12 Å]"}, "lowest_mixture_of_other_formulas": [{"formula": "BaPd2Si2", "space_group": "C2/c", "share_of_atoms": 0.423, "formation_energy_eV_per_atom": -0.771, "structure_is_by_analogy": true}, {"formula": "Ba4Pd2Si21", "space_group": "Ama2", "share_of_atoms": 0.415, "formation_energy_eV_per_atom": -0.301, "structure_is_by_analogy": true}, {"formula": "BaSi2", "space_group": "Pnma", "share_of_atoms": 0.162, "formation_energy_eV_per_atom": -0.456, "structure_is_from": "the Materials Project"}], "energy_above_that_mixture_meV_per_atom": 28}, "structure": {"cell": {"a": 4.408, "c": 10.271}, "sites": [["Ba", "2a", 0, 0, 0], ["Pd", "2a", 0, 0, 0.3532], ["Si", "2a", 0, 0, 0.6144], ["Si", "4b", 0, 0.5, 0.2455]], "relaxed_in": "r²SCAN", "before_relaxation": {"source": "a calculated one from the Materials Project", "space_group": "I4mm", "cell": {"a": 4.43, "c": 10.239}, "sites": [["Ba", "2a", 0, 0, 0], ["Pd", "2a", 0, 0, 0.3532], ["Si", "2a", 0, 0, 0.6149], ["Si", "4b", 0, 0.5, 0.2463]]}}, "measured": ["The measured Debye temperature is 344 K, from the low-temperature heat capacity, on a polycrystal (Kneidinger, thesis, 2014)."], "notes_on_the_results": {"notes": ["The formation energy is relative to bcc Ba, fcc Pd (ferromagnetic in r²SCAN, unlike the real metal; the moments lower it by about 10 meV per atom) and diamond Si.", "The relaxed crystal is itself among the listed phases, one from the Materials Project, and the Materials Project or the COD lists a sample in its space group.", "No moments survive from a start with parallel spins."]}, "run_times": {"relaxation_and_ground_state": ["The learned potential PET-MAD, first guess at the structure, which DFT may not use (5 atoms): 10 s on 4 vCPUs (AMD EPYC).", "r²SCAN single point, 4 runs (5 atoms): from 3 s (400 k-points, light settings) to 17 s (5×5×5 k-mesh, spin-polarised) on 4 vCPUs, summing to 40 s.", "r²SCAN relaxation (5 atoms, 400 k-points, 6 steps): 24 s on 4 vCPUs (Intel Xeon 6975P-C).", "r²SCAN single point with band energies (5 atoms, 512 k-points, bands at 199 k-points): 18 s on 4 vCPUs (Intel Xeon 6975P-C).", "Together these used 6.1 vCPU-minutes."]}}